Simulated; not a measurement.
{"formula": "CeWO4Cl", "space_group": "P2_1/c", "property": "a calculation that gave no result", "of": "an insulator's band gap by Slater's half-occupation idea, a semilocal stand-in for GW", "method": {"name": "the DFT-1/2 method, starting from the crystal as relaxed in r²SCAN+U (U = 1 eV on Ce and 3 eV on W)", "program": "VASP 6.6.1", "in_general": "Ferreira, Marques and Teles's method (2008) adds to PBEsol the change in an atom's potential on losing half an electron, cut off to give the widest gap. It is self-consistent, without spin–orbit coupling. Against Tran and Blaha's measured gaps (2017), ours average 0.3 eV too wide for 32 semiconductors (at worst 1.0), and too narrow for five wide-gap oxides (0.5), seven wide-gap halides (1.0), and copper(I) oxide and halides (0.9). Quantum ESPRESSO 7.5's atomic code gives that change in the potential, and VASP the levels. Our own scripts trim the change, add it to the PAW data, choose the shells and radii, and find the band edges."}, "notes": ["Its times may leave out other runs that it had begun."], "structure": {"cell": {"a": 19.69, "b": 5.961, "c": 7.734, "beta": 101.31}, "sites": [["Ce", "4e", 0.1049, 0.193, 0.1787], ["Ce", "4e", 0.3951, 0.6947, 0.574], ["W", "4e", 0.1776, 0.7486, 0.4875], ["W", "4e", 0.3225, 0.248, 0.8104], ["O", "4e", 0.1333, 0.0188, 0.4734], ["O", "4e", 0.1353, 0.0138, 0.91], ["O", "4e", 0.1701, 0.6854, 0.7148], ["O", "4e", 0.2321, 0.2482, 0.241], ["O", "4e", 0.2679, 0.7419, 0.0091], ["O", "4e", 0.3295, 0.1851, 0.0449], ["O", "4e", 0.3652, 0.5136, 0.2759], ["O", "4e", 0.3667, 0.5186, 0.8398], ["Cl", "4e", 0.0103, 0.734, 0.6311], ["Cl", "4e", 0.4896, 0.234, 0.1206]], "relaxed_in": "r²SCAN+U (U = 1 eV on Ce and 3 eV on W)", "starting_structure": "a measured one from the Crystallography Open Database"}, "notes_on_the_results": {"notes": ["It was stopped before it finished."]}, "run_times": {"this_calculation": ["VASP, PBEsol-1/2 ground state and band-edge search, with the coarser runs that choose the correction, unfinished (56 atoms, 12 k-points, spin-polarised): 13 h on 60 vCPUs (AMD EPYC)."]}}